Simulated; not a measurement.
{"material": "amorphous Si₈₆N₁₄ at 2.344 g/cm³", "family": "covalent amorphous films", "design": {"base": "Si", "second": "N", "second_percent": 14, "third": null, "third_percent": 0, "fourth": null, "fourth_percent": 0, "packing": 96}, "nominal_atomic_percent": {"N": 14.0, "Si": 86.0}, "method": "One cell of this glass, which learned potentials quenched from the melt and DFT then relaxed. One cell's values scatter about the glass's. Springs hindered gas molecules from forming while it was hot, and where there is Si they also hinder any O from bonding to C or H. The density is an input. So fast a quench leaves far more dangling bonds than a real film has, and the composition may really crystallise or unmix. VASP then calculated the cells in r²SCAN+rVV10 at one k-point, without spin. A cell counts as relaxed if no force is over 0.15 eV/Å. A learned potential proposes how the ions follow a strain or a field, and directions in which it slides are pinned. That can leave one cell's modulus a fifth too high. The moduli are Voigt's averages, an upper bound. Neighbours are counted within 0.4 Å of the sum of their covalent radii but not across four-membered rings, and their means are over the atoms other than hydrogen. The mean bond length averages each kind of bond's median, and leaves out bonds to hydrogen. The formation energy is from the elements' crystals and molecules, whose runs had their own cutoff and k-meshes, with no correction. The electrons' responses are plain r²SCAN's. The spectrum is of independent electrons on a finer mesh, with the empty bands raised by HSE06's shift. The index is at 633 nm, from ε∞ in a finite field, with that spectrum's dispersion. A defect's absorption can pull a cell's index below √ε∞.", "check_against_measurements": {"summary": "Against measurements on deposited films, at their measured densities, this method's mean error, and its root-mean-square error in a change, were: Young's modulus 15% high and 31% (9 cases, and 4 with no value); index 31% high and 76% (10 cases, and 7 with no value); dielectric constant κ 4% low and 23% (13 cases, and 1 with no value). Over amorphous materials of all sorts, they were 1% high and 2% for 50 bond lengths, and 1% high and 13% for 53 coordination numbers. The index did no better than predicting no change. No formation energy or thermal conductivity was compared.", "properties": {"Young's modulus": {"bar": "missed, with an error in a change of 31%, against a bar of 22% and 143% for predicting no change", "least_change_taken_as_resolved": "37%"}, "dielectric constant κ": {"bar": "missed, with an error in a change of 23%, against a bar of 15% and 40% for predicting no change", "least_change_taken_as_resolved": "27%"}, "mean bond length": {"bar": "missed, with an error in a change of 2.7% among films, against a bar of 2% and 22% for predicting no change", "least_change_taken_as_resolved": "4%"}, "mean coordination number": {"bar": "missed, with an error in a change of 13% (15% among films), against a bar of 10% and 69% for predicting no change", "least_change_taken_as_resolved": "17%"}}, "failed": {"refractive index": "an error in a change of 76%, against a bar of 3.5% and 18% for predicting no change"}}, "atoms_in_the_cell": {"N": 14, "Si": 86}, "density_g_per_cm3": 2.344, "youngs_modulus_gpa": 127.278, "mean_coordination": 3.84, "mean_bond_length_angstrom": 2.233, "formation_energy_ev_per_atom": 0.001, "pressure_gpa": -1.181, "bulk_modulus_gpa": 83.382, "shear_modulus_gpa": 51.091, "hse06_gap_between_levels_at_gamma_ev": 0.259, "failures": ["It gave no response to a field. Its gap in r²SCAN is under 0.25 eV, which is too narrow for a finite field."], "structure_from_the_learned_potential": {"cubic_cell_side_angstrom": 12.276, "positions_angstrom": {"N": [[9.412, 6.733, 4.929], [10.309, 4.181, 3.898], [2.12, 10.33, 11.981], [10.935, 3.297, 11.807], [10.639, 1.942, 2.214], [0.437, 2.526, 3.902], [6.164, 11.676, 9.92], [4.005, 1.52, 9.686], [7.485, 2.078, 4.894], [7.541, 4.798, 4.361], [10.302, 1.667, 5.193], [0.897, 2.763, 1.103], [3.527, 11.1, 9.569], [9.224, 4.008, 6.354]], "Si": [[7.101, 5.906, 3.061], [0.071, 1.019, 7.948], [3.863, 9.356, 9.649], [5.722, 8.898, 11.126], [7.086, 0.247, 11.126], [2.471, 8.933, 2.875], [11.444, 2.959, 8.873], [11.524, 6.408, 7.679], [8.377, 5.174, 9.222], [1.855, 3.106, 11.925], [10.962, 2.559, 3.872], [12.245, 4.042, 10.854], [10.446, 7.671, 6.007], [3.996, 7.714, 1.645], [6.643, 3.63, 9.404], [5.978, 11.71, 1.858], [3.0, 4.82, 8.802], [2.455, 6.971, 12.11], [8.241, 0.934, 7.841], [2.045, 11.523, 5.939], [5.514, 4.605, 11.307], [10.707, 0.032, 11.453], [11.054, 0.302, 6.026], [8.323, 11.395, 2.57], [10.465, 7.415, 11.347], [6.714, 6.668, 8.494], [10.885, 8.126, 9.182], [1.267, 10.1, 1.211], [3.481, 10.419, 4.465], [9.504, 9.111, 7.597], [11.788, 6.738, 2.14], [4.738, 0.006, 9.157], [2.392, 11.653, 10.858], [3.39, 2.022, 3.389], [6.423, 6.735, 10.833], [6.351, 3.38, 0.911], [3.457, 1.396, 11.381], [4.797, 5.933, 3.022], [1.346, 9.621, 7.159], [2.028, 8.901, 10.906], [9.455, 9.19, 0.326], [3.196, 8.254, 7.616], [0.122, 11.231, 4.642], [6.492, 0.611, 5.12], [7.059, 10.186, 9.731], [0.224, 11.84, 9.9], [10.099, 4.498, 7.8], [4.699, 0.039, 3.714], [8.579, 6.007, 11.43], [8.03, 9.082, 2.126], [4.466, 8.642, 5.631], [6.491, 3.49, 4.74], [10.445, 0.243, 1.673], [0.168, 6.27, 12.173], [3.211, 4.966, 11.162], [8.121, 7.681, 4.091], [11.425, 3.125, 1.156], [5.597, 1.187, 0.335], [4.991, 3.62, 2.84], [1.978, 5.526, 5.259], [2.055, 1.517, 6.816], [8.873, 2.293, 6.0], [5.932, 0.891, 7.306], [0.001, 8.912, 5.271], [1.648, 6.232, 7.496], [9.304, 11.332, 6.851], [8.083, 1.925, 9.951], [11.578, 8.796, 1.054], [8.267, 4.896, 1.221], [0.297, 11.862, 2.39], [1.251, 1.787, 2.504], [5.776, 9.352, 1.165], [9.169, 4.98, 4.929], [3.577, 2.561, 8.308], [7.259, 8.82, 7.8], [4.878, 5.586, 7.439], [7.899, 11.091, 4.942], [5.607, 3.286, 7.218], [0.383, 9.569, 9.314], [6.791, 9.061, 5.525], [1.801, 3.001, 4.933], [10.43, 4.859, 2.282], [1.034, 7.303, 3.869], [4.181, 6.343, 5.24], [10.234, 2.167, 10.695], [8.849, 10.923, 11.138]]}}, "structure_relaxed_by_dft": {"cubic_cell_side_angstrom": 12.276, "positions_angstrom": {"N": [[9.375, 6.742, 4.94], [10.306, 4.212, 3.893], [2.162, 10.331, 11.998], [10.913, 3.34, 11.797], [10.635, 1.974, 2.205], [0.435, 2.566, 3.888], [6.142, 11.663, 9.932], [4.033, 1.529, 9.684], [7.478, 2.071, 4.872], [7.524, 4.786, 4.331], [10.307, 1.676, 5.18], [0.887, 2.78, 1.081], [3.522, 11.089, 9.575], [9.195, 3.995, 6.343]], "Si": [[7.091, 5.896, 3.017], [0.043, 1.002, 7.951], [3.861, 9.34, 9.676], [5.746, 8.879, 11.132], [7.087, 0.242, 11.124], [2.477, 8.973, 2.899], [11.464, 2.966, 8.855], [11.52, 6.421, 7.687], [8.368, 5.134, 9.191], [1.836, 3.1, 11.879], [10.963, 2.588, 3.861], [12.246, 4.067, 10.83], [10.43, 7.677, 6.012], [3.97, 7.721, 1.646], [6.654, 3.583, 9.369], [5.968, 11.699, 1.866], [3.046, 4.844, 8.786], [2.45, 6.944, 12.114], [8.262, 0.891, 7.822], [2.049, 11.529, 5.997], [5.542, 4.578, 11.279], [10.7, 0.043, 11.455], [11.056, 0.302, 6.007], [8.324, 11.386, 2.57], [10.432, 7.382, 11.365], [6.733, 6.666, 8.485], [10.857, 8.124, 9.214], [1.317, 10.152, 1.245], [3.483, 10.419, 4.521], [9.468, 9.088, 7.612], [11.798, 6.807, 2.132], [4.731, 12.269, 9.154], [2.405, 11.657, 10.872], [3.388, 2.014, 3.4], [6.436, 6.715, 10.836], [6.37, 3.37, 0.919], [3.473, 1.408, 11.383], [4.784, 5.926, 3.002], [1.324, 9.624, 7.198], [2.035, 8.884, 10.932], [9.499, 9.168, 0.318], [3.188, 8.259, 7.637], [0.157, 11.238, 4.65], [6.476, 0.606, 5.118], [7.062, 10.189, 9.738], [0.223, 11.849, 9.929], [10.089, 4.491, 7.781], [4.683, 0.034, 3.724], [8.576, 5.952, 11.394], [8.067, 9.068, 2.116], [4.464, 8.616, 5.652], [6.466, 3.481, 4.73], [10.467, 0.275, 1.68], [0.149, 6.269, 12.179], [3.237, 4.949, 11.171], [8.093, 7.667, 4.071], [11.415, 3.16, 1.148], [5.612, 1.182, 0.338], [4.971, 3.613, 2.819], [1.975, 5.546, 5.282], [2.034, 1.506, 6.83], [8.864, 2.279, 5.981], [5.956, 0.86, 7.314], [12.266, 8.924, 5.293], [1.635, 6.243, 7.52], [9.317, 11.303, 6.827], [8.119, 1.892, 9.933], [11.626, 8.907, 1.124], [8.283, 4.872, 1.195], [0.327, 11.893, 2.41], [1.256, 1.817, 2.489], [5.784, 9.335, 1.175], [9.144, 4.982, 4.921], [3.542, 2.553, 8.31], [7.208, 8.834, 7.813], [4.928, 5.584, 7.406], [7.888, 11.09, 4.927], [5.546, 3.252, 7.185], [0.378, 9.563, 9.353], [6.787, 9.054, 5.524], [1.78, 3.023, 4.948], [10.435, 4.907, 2.281], [1.049, 7.329, 3.89], [4.188, 6.336, 5.215], [10.26, 2.18, 10.676], [8.859, 10.905, 11.158]]}}, "run_times": ["melt and quenches on learned NEPs in LAMMPS, and an anneal on PET-MAD-S 1.6, 6 runs (100 atoms): 4,361 to 4,563 s each on 4 vCPUs (AMD EPYC).", "r²SCAN+rVV10 relaxation in VASP, 6 runs (100 atoms): 287 to 1,006 s each on 16 vCPUs (AMD EPYC, Intel Xeon).", "r²SCAN response to a field in VASP, with no result, 3 runs: 66 to 140 s each on 16 vCPUs (AMD EPYC, Intel Xeon).", "r²SCAN+rVV10 elastic constants in VASP, 6 runs (100 atoms): 1,189 to 3,548 s each on 16 vCPUs (AMD EPYC).", "HSE06 levels in VASP, 4 runs (100 atoms): 128 to 310 s each on 16 vCPUs (AMD EPYC).", "r²SCAN optical spectrum in VASP, 4 runs (100 atoms): 614 to 942 s each on 16 vCPUs (AMD EPYC).", "r²SCAN response to a field in VASP (100 atoms): 2,953 s on 16 vCPUs (AMD EPYC).", "r²SCAN+rVV10 force constants in VASP (100 atoms): 1,356 s on 16 vCPUs (Intel Xeon)."]}